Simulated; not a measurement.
{"formula": "TiTaCo", "space_group": "Fddd", "property": "plasma frequency and Fermi velocity", "method": {"name": "r²SCAN", "program": "The DFT code and BoltzTraP2 26.3.1", "known_error": "In our tests on 28 metals, its plasma frequencies missed the measured ones by 13% in the median and were mostly too high, most of all in the magnets Fe and FeSn, at 1.7 and 2.6 times the measured."}, "notes": ["BoltzTraP2 interpolated the bands from 1513 irreducible k-points. The sums over the Fermi surface are at 300 K, without spin–orbit coupling. The plasma frequency is Drude's, unscreened. All electrons are taken to have one mean free path λ, which isn't calculated. Correlations that make electrons heavier are left out.", "These are the figures of the magnetic order that is given, and can change much with that order.", "The remaining notes are on the crystal's structure and ground state.", "r²SCAN puts the magnetic metals Cr, Fe and Co too low in energy beside many of their compounds, so one that has been made can seem unstable, most of all where that element is among its competing phases."], "caution": "The crystal's structure or ground state is in some doubt; see the notes after the results.", "structure": {"origin_choice": 2, "cell": {"a": 4.832, "b": 8.683, "c": 17.14}, "sites": [["Ti", "16g", 0.125, 0.125, 0.0436], ["Ta", "16f", 0.125, 0.4573, 0.125], ["Co", "16g", 0.125, 0.125, 0.5012]], "relaxed_in": "r²SCAN", "starting_structure": "a calculated one from the Alexandria database"}, "values": {"plasma_frequency_eV": 2.38, "rms_fermi_velocity_1e5_m_per_s": 1.87, "resistivity_times_mean_free_path_1e-16_ohm_m2": 17.7, "lowest_plasma_frequency_eV": 2.31, "highest_plasma_frequency_eV": 2.51, "resistivity_times_mean_free_path_along_best_axis_1e-16_ohm_m2": 15.6, "resistivity_times_mean_free_path_along_worst_axis_1e-16_ohm_m2": 19.0, "spin_polarisation_of_current_percent": 11}, "ground_state": {"method": "r²SCAN", "program": "dft", "energy_above_hull_meV_per_atom": 123, "magnetic_order": "ferromagnetic", "kind_of_order_is_decided_in_this_method": false}, "notes_on_the_results": {"notes": ["The plasma frequency is 2.51 eV along b, 2.32 along c and 2.31 along a, with a root mean square of 2.38.", "The resistivity times λ is 15.6 × 10⁻¹⁶ Ω m² along b, 18.7 along c and 19.0 along a, with a harmonic mean of 17.7.", "The mean plasma frequency is 1.77 eV for the majority spin and 1.59 eV for the minority spin, which add in squares. In these sums the two spins have 0.48 and 0.45 states per eV and atom, with root-mean-square velocities of 1.94 and 1.79 × 10⁵ m/s. With one relaxation time, the current's spin polarisation is 11%, in favour of the majority spin.", "The remaining notes are on the crystal's structure and ground state.", "Another structure of this formula, one from Alexandria in space group Fmmm, lies 13 meV per atom below the crystal.", "The magnetic order is undecided, since the lowest states are too close to rank with confidence. DFT often gives a metal weak moments that the real one lacks, so this one's may not be real."]}, "run_times": {"this_property": ["r²SCAN single point with band energies, 10 runs (12 atoms, 480 k-points, spin-polarised): from 37 s to 88 s (both of those: bands at 320 k-points) on 16 vCPUs, summing to 9.9 min.", "BoltzTraP2, band interpolation and Boltzmann transport, 4 runs (12 atoms): from 7 s (21 bands, 97 irreducible k-points) to 18 s (23 bands, 1,513 irreducible k-points) on 4 vCPUs (AMD EPYC), summing to 44 s.", "Together these used 2.7 vCPU-hours."]}}